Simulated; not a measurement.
{"formula": "Ag2GeTeS2", "space_group": "Imm2", "property": "electronic permittivity and Born charges", "method": {"name": "HSE06 perturbation theory, with the ions held, on the structure from r²SCAN+rVV10", "program": "dft", "known_error": "In our tests of HSE06 on 19 crystals without moments, the electronic permittivity was typically 2% from the measured one, and at worst 35% too low."}, "notes": ["The structure's stability wasn't tested in HSE06.", "The remaining notes are on the crystal's structure and ground state.", "The ground state's two gaps alone don't show whether spin–orbit coupling has inverted the bands.", "r²SCAN+rVV10 puts Cu's and Ag's filled d levels too high, so such a compound's gap is typically 0.6 to 1.1 eV too narrow, and can close."], "caution": "Some of these results are doubtful; see the notes after them.", "values": {"electronic_permittivity": null, "refractive_index": null, "principal_refractive_indices": null, "birefringence": null, "reflectance_below_the_gap": null, "electronic_polarisability_Å3_per_formula_unit": null, "electronic_permittivity_tensor": null, "born_charges_e": null}, "structure": {"cell": {"a": 4.113, "b": 11.938, "c": 6.065}, "sites": [["Ag", "4d", 0, 0.3204, 0], ["Ge", "2a", 0, 0, 0.0779], ["Te", "2b", 0, 0.5, 0.3006], ["S", "4d", 0, 0.1577, 0.2643]], "relaxed_in": "r²SCAN+rVV10", "starting_structure": "a calculated one, made by putting other elements into a structure from the Materials Project or the Crystallography Open Database and relaxing it with the learned potential PET-OMat"}, "ground_state": {"method": "r²SCAN+rVV10", "program": "dft", "energy_above_hull_meV_per_atom": 37, "magnetic_order": "none"}, "notes_on_the_results": {"notes": ["The numbers that follow are only as calculated, and are too unsure to count as results. The response to a field didn't converge with the k-points of our usual mesh, and no finer one was run.", "Electronic permittivity ε∞, with the ions held: 7.72 along a, 6.56 along b and 7.13 along c, with a mean of 7.14. Well below the gap and above the vibrations, the mean gives a refractive index of 2.672, and the birefringence is 0.216.", "Born charges in e, as means over directions: Ag +1.13, Ge +2.90 (principal values +2.46, +2.72 and +3.52), Te −1.33 (principal values −2.58, −0.92 and −0.49), S −1.92 (principal values −2.60, −1.58 and −1.57).", "Where the gap without exact exchange is narrow or closed, as it is here, HSE06's electronic permittivity can be far off.", "Spin–orbit coupling may invert the bands, and these values, which leave it out, could then be far off."]}, "run_times": {"this_property": ["HSE06 single point (6 atoms, 48 k-points): 13 s on 16 vCPUs (AMD EPYC).", "HSE06 DFPT permittivity and Born charges with their ground state (6 atoms, 48 k-points): 7.2 min on 16 vCPUs (AMD EPYC).", "Together these used 2.0 vCPU-hours."]}}